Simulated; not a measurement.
{"formula": "Ag3AuS2", "space_group": "R32", "property": "phonon spectrum", "method": {"name": "harmonic phonons by finite displacements in r²SCAN", "program": "Our DFT code for the forces and phonopy 4.13 for the interpolation, with our own scripts for the force constants and sums", "known_error": "In our tests of r²SCAN, 11 of 136 crystals with a measured structure had an imaginary mode, and in 7 crystals whose lowest mode was at 20i to 73i cm⁻¹, VASP's lay within 9 cm⁻¹ of it."}, "notes": ["The LO–TO splitting is from Born charges and ε∞ found by perturbation theory in our DFT code with r²SCAN.", "The optical frequencies at Γ are without the shift of the longitudinal modes.", "The zone's boundary is listed only where a wave doubles the cell.", "A negative frequency is an imaginary one.", "Wavevectors q are in the reciprocal axes of the conventional cell.", "The values leave out spin–orbit coupling.", "The remaining notes are on the crystal's structure and ground state.", "r²SCAN puts Cu's and Ag's filled d levels too high, so such a compound's gap is typically 0.6 to 1.1 eV too narrow, and can close."], "caution": "Some of these results are doubtful; see the notes after them.", "values": {"has_imaginary_modes": null, "highest_frequency_cm-1": 354, "optical_frequencies_at_gamma_cm-1": [33, 33, 46, 54, 76, 76, 93, 93, 163, 276, 276, 320, 320, 338, 341], "highest_longitudinal_frequency_at_gamma_cm-1": 353, "frequencies_at_zone_boundary_cm-1": {"q = (0, 1/2, 1)": [-4, 19, 27, 35, 38, 48, 70, 71, 85, 86, 114, 129, 288, 299, 308, 316, 339, 346], "q = (1/2, 0, 1/2)": [21, 27, 32, 36, 40, 60, 62, 69, 70, 95, 114, 128, 288, 301, 304, 318, 339, 348], "q = (0, 0, 3/2)": [24, 24, 49, 52, 52, 56, 56, 61, 80, 80, 93, 165, 283, 283, 323, 323, 331, 354]}, "dispersion_cm-1": {"(ζ, 0, 0)": {"ζ = 0": [0, 0, 0, 33, 44, 46, 54, 76, 76, 93, 94, 163, 276, 282, 320, 326, 338, 341], "ζ = 3/8*": [3, 16, 34, 38, 41, 43, 64, 74, 83, 91, 100, 143, 285, 291, 315, 318, 340, 341], "ζ = 3/4*": [17, 26, 29, 37, 41, 46, 69, 72, 83, 85, 90, 150, 280, 298, 308, 322, 337, 347], "ζ = 9/8*": [20, 27, 29, 36, 41, 46, 70, 71, 75, 85, 89, 157, 277, 295, 310, 325, 337, 348], "ζ = 3/2": [-4, 19, 27, 35, 38, 48, 70, 71, 85, 86, 114, 129, 288, 299, 308, 316, 339, 346]}, "(ζ, ζ, 0)": {"ζ = 0": [0, 0, 0, 33, 44, 46, 54, 76, 76, 93, 94, 163, 276, 282, 320, 326, 338, 341], "ζ = 1/6*": [-6, 8, 34, 36, 40, 44, 62, 74, 81, 92, 97, 150, 284, 285, 317, 321, 340, 340], "ζ = 1/4*": [-5, 10, 35, 36, 42, 45, 66, 73, 84, 91, 105, 137, 287, 293, 315, 316, 340, 342], "ζ = 1/3*": [4, 12, 33, 35, 41, 48, 69, 72, 85, 89, 117, 125, 288, 298, 311, 314, 339, 344], "ζ = 1/2": [-4, 19, 27, 35, 38, 48, 70, 71, 85, 86, 114, 129, 288, 299, 308, 316, 339, 346]}, "(0, 0, ζ)": {"ζ = 0": [0, 0, 0, 33, 33, 53, 54, 76, 76, 93, 93, 163, 276, 276, 320, 320, 338, 353], "ζ = 1/4*": [-5, 5, 27, 29, 37, 46, 65, 69, 76, 89, 95, 161, 274, 284, 316, 323, 338, 354], "ζ = 3/8*": [4, 5, 29, 35, 37, 48, 64, 70, 74, 86, 95, 160, 275, 286, 316, 324, 338, 354], "ζ = 3/4*": [14, 23, 30, 34, 36, 48, 70, 71, 73, 77, 93, 157, 281, 286, 317, 322, 338, 350], "ζ = 9/8*": [23, 27, 33, 39, 47, 47, 68, 69, 71, 87, 88, 161, 275, 294, 311, 327, 334, 350], "ζ = 3/2": [24, 24, 49, 52, 52, 56, 56, 61, 80, 80, 93, 165, 283, 283, 323, 323, 331, 354]}}, "density_of_states": {"bin_width_cm-1": 20, "percent_of_modes": [7, 15, 12, 14, 10, 3, 3, 3, 0, 0, 0, 0, 0, 1, 9, 10, 7, 6], "percent_imaginary": 0.1}, "mean_frequency_cm-1": null, "zero_point_energy_meV_per_atom": null, "vibrational_entropy_J_per_K_mol_atoms": null, "isochoric_heat_capacity_J_per_K_mol_atoms": null}, "structure": {"cell": {"a": 7.601, "c": 8.554}, "sites": [["Ag", "9d", 0.6073, 0, 0], ["Au", "3a", 0, 0, 0], ["S", "6c", 0, 0, 0.2686]], "relaxed_in": "r²SCAN", "starting_structure": "a calculated one from the Alexandria database"}, "ground_state": {"method": "r²SCAN", "program": "our DFT code", "energy_above_hull_meV_per_atom": 21, "magnetic_order": "none"}, "notes_on_the_results": {"notes": ["The force constants are from frozen waves at 4 distinct wavevectors, on a superlattice that is at least 10 Å across. One more wave was calculated, where the interpolation was imaginary. One further wave was calculated apart, and the interpolation doesn't use it.", "It isn't settled whether any mode is imaginary. The lowest calculated mode is 4i cm⁻¹ at q = (0, 1/2, 1). That mode's stiffness is within the calculation's noise of zero. It has 78% of its kinetic energy on Ag and 17% on Au, and moves the atoms mostly perpendicular to c. Ag moves furthest.", "The sums over the modes don't count as values, since they need every mode to be real, which is in doubt. With every imaginary mode, which is 0.1% of all, taken as a real one of the same size, the sums over the zone give a mean frequency of 147 cm⁻¹, a zero-point energy of 27.3 meV per atom, and at 298 K an entropy of 45.9 and a heat capacity of 23.3 J/(K·mol of atoms). The lowest gap in the spectrum runs from 165 to 274 cm⁻¹.", "The dispersion's lines are in the reciprocal axes of the conventional cell, and run from Γ up to the wave that doubles the primitive cell. A point with * is interpolated, which is least sure for the lowest branches, and can make a real mode imaginary. At ζ = 0 the longitudinal modes have their shift for that direction. A mode with * that lies below the lowest calculated one may be the interpolation's own error. Here the interpolation may well make the lowest modes too soft.", "The remaining notes are on the crystal's structure and ground state.", "Another structure of this formula, one from the Materials Project in space group I4_132, lies 15 meV per atom below the crystal."]}, "run_times": {"this_property": ["Our DFT code, r²SCAN single point, 35 runs: from 13 s (6 atoms, 160 k-points) to 51 s (12 atoms, 80 k-points) on 4 vCPUs (AMD EPYC), summing to 20 min.", "Our DFT code, r²SCAN single point, 19 runs: from 37 s (30 atoms, 48 k-points) to 61 s (36 atoms, 30 k-points) on 16 vCPUs, summing to 15 min.", "Our DFT code, r²SCAN DFPT permittivity and Born charges with their ground state (6 atoms, 5×5×5 k-mesh, further k-points of its own for the field's response): 48 s on 4 vCPUs (AMD EPYC).", "phonopy, phonon spectrum and thermal properties from given force constants (6 atoms): 2 s on 4 vCPUs (AMD EPYC).", "phonopy, phonon density of states from given force constants (6 atoms): 2 s on 4 vCPUs (AMD EPYC).", "phonopy, phonon dispersion from given force constants (6 atoms): 2 s on 4 vCPUs (AMD EPYC).", "Together these used 5.3 vCPU-hours."]}}